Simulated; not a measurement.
{"formula": "ZrS2", "space_group": "P2_1/m", "property": "lattice thermal conductivity", "of": {"temperature_K": 300}, "method": {"name": "the phonons' Boltzmann equation with three-phonon, four-phonon and isotope scattering, and wave-like tunnelling between branches, on forces from r²SCAN", "program": "The DFT code, phono3py 4.13 and FourPhonon 1.3, with our own scripts for the force constants", "known_error": "In our test of r²SCAN near 300 K on 44 crystals that are bonded in three dimensions, it lay typically 13% above single crystals' measured values and 50% above polycrystals', and one in ten was off by a factor of 2."}, "notes": ["The conductivity is a mean over directions, for the perfect lattice as it is at 0 K, whether or not that survives to this temperature.", "The force constants were fitted to the forces in 244 randomly displaced supercells, with Born charges found by perturbation theory with r²SCAN.", "The strongest bonds set the cubic forces' share, which says little of a loosely held atom.", "The carriers' medians are weighted by the heat that each mode carries, and that of the free path needn't be the product of the other two. These medians follow whichever modes still carry the heat, so more scattering can raise them.", "Branches are counted from the lowest at each wavevector.", "The phonons' mesh has 1,989 wavevectors, and a listed mode's share of the heat is that of all its equivalent wavevectors together. The modes nearest Γ also stand for the longer waves that the mesh misses, so their shares, and those of the lowest frequencies, depend on the mesh.", "Tunnelling between branches is in the conductivity, and is left out of the shares of the heat and of the medians.", "The grains' walls are taken to scatter every phonon. The values by axis within one grain include tunnelling.", "An element's sites are numbered in the order in which the structure lists them.", "Wavevectors q are in the reciprocal axes of the conventional cell.", "The remaining notes are on the crystal's structure and ground state.", "The gap in r²SCAN is typically 20 to 30% too narrow, by our tests."], "structure": {"cell": {"a": 5.102, "b": 3.85, "c": 6.597, "beta": 107.95}, "sites": [["Zr", "2e", 0.1395, 0.25, 0.2739], ["S", "2e", 0.725, 0.25, 0.4319], ["S", "2e", 0.7326, 0.25, 0.9337]], "relaxed_in": "r²SCAN", "starting_structure": "a calculated one from the Alexandria database"}, "values": {"conductivity_W_per_m_K": 9.6, "conductivity_by_axis_W_per_m_K": {"a": 6.5, "b": 11, "c": 11}, "isotopically_pure_conductivity_W_per_m_K": 9.9, "conductivity_in_100_nm_grains_W_per_m_K": 5.8, "conductivity_by_axis_within_one_100_nm_grain_W_per_m_K": {"a": 3.9, "b": 6.6, "c": 6.9}, "frequency_below_which_heat_is_carried_in_100_nm_grains_cm-1": {"50%": 89, "90%": 248}, "percent_of_heat_by_the_lowest_three_branches_in_100_nm_grains": 66, "lattice_thermal_diffusivity_mm2_per_s": 5.3, "isochoric_heat_capacity_MJ_per_m3_K": 1.81, "heat_carriers": {"median_free_path_nm": 45, "median_speed_km_per_s": 2.9, "median_lifetime_ps": 14, "percent_of_heat_capacity_that_carries_half_the_heat": 1.5}, "frequency_below_which_heat_is_carried_cm-1": {"50%": 71, "90%": 158}, "percent_of_heat_by_frequency_cm-1": {"0 to 50": 36, "50 to 100": 38, "100 to 150": 16, "150 to 200": 2, "200 to 250": 3, "250 to 300": 4, "over 300": 2}, "percent_of_heat_by_branch": {"1": 20, "2": 29, "3": 28, "4": 6, "5": 6, "6": 1, "7 to 18": 9}, "modes_that_carry_the_most_heat": [{"branch": 3, "at": "q = (0, 1/17, 0)", "equivalent_wavevectors": 2, "frequency_cm-1": 27, "speed_km_per_s": 5.3, "lifetime_ps": 160, "percent_of_heat": 2.8}, {"branch": 3, "at": "q = (0, 0, 1/9)", "equivalent_wavevectors": 2, "frequency_cm-1": 38, "speed_km_per_s": 6.4, "lifetime_ps": 78, "percent_of_heat": 2.3}, {"branch": 2, "at": "q = (0, 1/17, 1/9)", "equivalent_wavevectors": 4, "frequency_cm-1": 29, "speed_km_per_s": 3.6, "lifetime_ps": 120, "percent_of_heat": 1.8}, {"branch": 2, "at": "q = (0, 1/17, 0)", "equivalent_wavevectors": 2, "frequency_cm-1": 19, "speed_km_per_s": 3.7, "lifetime_ps": 210, "percent_of_heat": 1.8}, {"branch": 2, "at": "q = (1/13, 0, 0)", "equivalent_wavevectors": 2, "frequency_cm-1": 19, "speed_km_per_s": 3.5, "lifetime_ps": 220, "percent_of_heat": 1.7}, {"branch": 3, "at": "q = (0, 1/17, 1/9)", "equivalent_wavevectors": 4, "frequency_cm-1": 44, "speed_km_per_s": 5.7, "lifetime_ps": 45, "percent_of_heat": 1.6}, {"branch": 2, "at": "q = (1/13, 1/17, −1/9)", "equivalent_wavevectors": 4, "frequency_cm-1": 31, "speed_km_per_s": 3.6, "lifetime_ps": 88, "percent_of_heat": 1.3}, {"branch": 3, "at": "q = (1/13, 1/17, −1/9)", "equivalent_wavevectors": 4, "frequency_cm-1": 46, "speed_km_per_s": 5.4, "lifetime_ps": 37, "percent_of_heat": 1.2}], "heat_capacity_weighted_anharmonic_linewidth_percent_of_frequency": 1.0, "cubic_forces_at_classical_thermal_displacements_percent_of_harmonic": 16, "four_phonon_percent_of_heat_carrying_phonons_scattering": 4, "tunnelling_percent_of_conductivity": 1}, "measured": ["Measured on ZrS2 (P-3m1): thermal conductivity 2.22 W/(m K)."], "ground_state": {"method": "r²SCAN", "program": "dft", "energy_above_hull_meV_per_atom": 27, "magnetic_order": "none"}, "notes_on_the_results": {"notes": ["The conductivity would be 5% higher without four-phonon scattering, and 2% lower in the relaxation-time approximation.", "Our own correction for the longest sound waves, which phono3py's mesh samples poorly, gives 10% of the conductivity.", "By the fitted force constants, the lowest optical mode at Γ is 112 cm⁻¹, moving the atoms mostly along b, with 84% of its kinetic energy on Zr and 16% on S; and the lowest mode of the waves that double the cell, at q = (1/2, 0, 1/2), is 69 cm⁻¹, moving the atoms mostly along b, with 63% of its kinetic energy on Zr and 37% on S (25% on S2 and 11% on S1). A mode can be low because its atoms are heavy, so these shares needn't show which atom is held most loosely.", "A separate calculation of its harmonic spectrum, by frozen waves, found no imaginary mode at its own wavevectors.", "The remaining notes are on the crystal's structure and ground state.", "The crystal lies 27 meV per atom above another structure of this formula, one from the Materials Project in space group P-3m1."]}, "run_times": {"this_property": ["Drawing of randomly displaced supercells: 2 s on 4 vCPUs (AMD EPYC).", "r²SCAN single point, 230 runs: from 9 s (18 atoms, 18 k-points) to 46 s (30 atoms, 15 k-points) on 4 vCPUs (Intel Xeon), summing to 74 min.", "r²SCAN single point, 18 runs: from 5 s (30 atoms, 16 k-points) to 20 s (30 atoms, 36 k-points) on 16 vCPUs, summing to 3.0 min.", "r²SCAN DFPT permittivity and Born charges with their ground state (6 atoms, 120 k-points, further k-points of its own for the field's response): 19 s on 16 vCPUs (AMD EPYC).", "phono3py and FourPhonon, phonon Boltzmann transport with three-phonon scattering and randomly sampled four-phonon processes, after a fit of force constants to given forces (6 atoms, 1,989 three-phonon q-points): 5.3 min on 16 vCPUs (AMD EPYC).", "Together these used 7.2 vCPU-hours."]}}